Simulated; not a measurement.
{"formula": "Sc3Rh2Al9", "space_group": "Immm", "property": "plasma frequency and Fermi velocity", "method": {"name": "r²SCAN", "program": "The DFT code and BoltzTraP2 26.3.1", "known_error": "In our tests on 28 metals, its plasma frequencies missed the measured ones by 13% in the median and were mostly too high, most of all in the magnets Fe and FeSn, at 1.7 and 2.6 times the measured."}, "notes": ["BoltzTraP2 interpolated the bands from 403 irreducible k-points. The sums over the Fermi surface are at 300 K, without spin–orbit coupling. The plasma frequency is Drude's, unscreened. All electrons are taken to have one mean free path λ, which isn't calculated. Correlations that make electrons heavier are left out."], "values": {"plasma_frequency_eV": 3.03, "rms_fermi_velocity_1e5_m_per_s": 4.91, "resistivity_times_mean_free_path_1e-16_ohm_m2": 28.1, "lowest_plasma_frequency_eV": 2.67, "highest_plasma_frequency_eV": 3.37, "resistivity_times_mean_free_path_along_best_axis_1e-16_ohm_m2": 25.7, "resistivity_times_mean_free_path_along_worst_axis_1e-16_ohm_m2": 32.7}, "structure": {"cell": {"a": 4.191, "b": 9.518, "c": 11.822}, "sites": [["Sc", "2a", 0, 0, 0], ["Sc", "4i", 0, 0, 0.2911], ["Rh", "4h", 0, 0.1678, 0.5], ["Al", "2d", 0.5, 0, 0.5], ["Al", "8l", 0, 0.2866, 0.1358], ["Al", "8l", 0, 0.3651, 0.357]], "relaxed_in": "r²SCAN", "starting_structure": "a calculated one from the Alexandria database"}, "ground_state": {"method": "r²SCAN", "program": "dft", "energy_above_hull_meV_per_atom": 84, "magnetic_order": "none"}, "notes_on_the_results": {"notes": ["The plasma frequency is 3.37 eV along a, 2.99 along c and 2.67 along b, with a root mean square of 3.03. On their own k-mesh, these sums have 0.24 states per eV and atom at the Fermi level.", "The resistivity times λ is 25.7 × 10⁻¹⁶ Ω m² along a, 26.9 along c and 32.7 along b, with a harmonic mean of 28.1."]}, "run_times": {"this_property": ["r²SCAN single point with band energies, 5 runs (14 atoms, 192 k-points): from 10 s (bands at 154 k-points) to 14 s (bands at 403 k-points) on 16 vCPUs, summing to 61 s.", "BoltzTraP2, band interpolation and Boltzmann transport, 3 runs (14 atoms, 5 bands): from 2 s (64 irreducible k-points) to 5 s (403 irreducible k-points) on 4 vCPUs (AMD EPYC), summing to 10 s.", "Together these used 17 vCPU-minutes."]}}